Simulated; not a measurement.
{"material": "amorphous Zr₄₅Hf₃₇La₁₈ oxynitride with 37% N", "family": "amorphous high-κ oxides", "design": {"base": "Zr", "second": "Hf", "second_percent": 37, "third": "La", "third_percent": 18, "fourth": null, "fourth_percent": 0, "nitrogen": 37}, "nominal_atomic_percent": {"Hf": 14.17, "La": 6.89, "N": 22.83, "O": 38.88, "Zr": 17.23}, "method": "The learned potential PET-MAD-S 1.6 cooled 6 melts of about 100 atoms (starting temperature 4300 to 4500 K) at 95 to 99 K/ps, with its pressure corrected to DFT's, to 45% of their starting temperature, and then to 300 K in a few ps. r²SCAN+rVV10 then relaxed each glass's atoms and volume at 0 K. Springs kept the hot anions from pairing. So fast a quench leaves more disorder than a real glass has, and the composition may really crystallise or unmix. VASP then calculated the cells in r²SCAN+rVV10 at one k-point, without spin. A cell counts as relaxed if no force is over 0.15 eV/Å. A learned potential proposes how the ions follow a strain or a field, and directions in which it slides are pinned. That can leave one cell's modulus a fifth too high. The moduli are Voigt's averages, an upper bound. Neighbours are counted within 1.32 times the cation's usual distance to its three nearest anions, and their means are over the cations. The mean bond length averages each kind of bond's median. The formation energy is from the elements' crystals and molecules, whose runs had their own cutoff and k-meshes, with no correction. The electrons' responses are plain r²SCAN's. The spectrum is of independent electrons on a finer mesh, with the empty bands raised by HSE06's shift. Tauc's line is fitted where α is 30,000 to 200,000 per cm, and no gap is given where it ends well below the cells' lowest transitions. The index is at 633 nm, from ε∞ in a finite field, with that spectrum's dispersion.", "check_against_measurements": {"summary": "Against measurements on dense films and bulk glasses of oxides and oxynitrides, this method's mean error, and its root-mean-square error in a change, were: density 1% low and 5% (45 cases); Young's modulus 18% low and 21% (29 cases); index 1% high and 3% (34 cases); dielectric constant κ 3% low and 37% (76 cases); Tauc gap 13% low and 23% (31 cases, and 1 with no value). Over amorphous materials of all sorts, they were 1% high and 2% for 50 bond lengths, and 1% high and 13% for 53 coordination numbers. No formation energy or thermal conductivity was compared.", "properties": {"density": {"bar": "met", "least_change_taken_as_resolved": "12%"}, "Young's modulus": {"bar": "missed, with an error in a change of 21% (23% among films), against a bar of 11% and 64% for predicting no change", "least_change_taken_as_resolved": "26%"}, "refractive index": {"bar": "missed, with an error in a change of 4.1% among films, against a bar of 3.5% and 19% for predicting no change", "least_change_taken_as_resolved": "7%"}, "dielectric constant κ": {"bar": "missed, with an error in a change of 37% (45% among films), against a bar of 15% and 90% for predicting no change", "least_change_taken_as_resolved": "57%"}, "Tauc gap": {"bar": "missed, with an error in a change of 23%, against a bar of 9% and 39% for predicting no change", "least_change_taken_as_resolved": "26%"}, "mean bond length": {"bar": "missed, with an error in a change of 2.7% among films, against a bar of 2% and 22% for predicting no change", "least_change_taken_as_resolved": "4%"}, "mean coordination number": {"bar": "missed, with an error in a change of 13% (15% among films), against a bar of 10% and 69% for predicting no change", "least_change_taken_as_resolved": "17%"}}}, "known_limit": "In the comparison with measurements, five of nine films with much La or Zr had a calculated κ of 1.6 to 1.8 times the measured one, though two of LaLuO₃ had a third too little. So a rise in κ that comes from adding either may not be real.", "density_g_per_cm3": {"mean": 7.254, "standard_error": 0.039, "cells": 6}, "youngs_modulus_gpa": {"mean": 128.383, "standard_error": 5.929, "cells": 6}, "refractive_index": {"mean": 2.418, "standard_error": 0.008, "cells": 4}, "static_dielectric_constant": {"mean": 26.517, "standard_error": 0.515, "cells": 4}, "tauc_gap_ev": {"mean": 3.35, "standard_error": 0.055, "cells": 4}, "mean_coordination": {"mean": 6.052, "standard_error": 0.033, "cells": 6}, "mean_bond_length_angstrom": {"mean": 2.214, "standard_error": 0.004, "cells": 6}, "formation_energy_ev_per_atom": {"mean": -2.924, "standard_error": 0.004, "cells": 6}, "reuss_lower_bound_on_youngs_modulus_gpa": 108.778, "neighbours": {"Hf": {"N": {"number": 2.482, "median_distance_angstrom": 2.127}, "O": {"number": 3.318, "median_distance_angstrom": 2.111}}, "La": {"N": {"number": 1.929, "median_distance_angstrom": 2.584}, "O": {"number": 5.095, "median_distance_angstrom": 2.5}}, "N": {"Hf": {"number": 1.529, "median_distance_angstrom": 2.127}, "La": {"number": 0.587, "median_distance_angstrom": 2.584}, "Zr": {"number": 1.884, "median_distance_angstrom": 2.137}}, "O": {"Hf": {"number": 1.205, "median_distance_angstrom": 2.111}, "La": {"number": 0.915, "median_distance_angstrom": 2.5}, "Zr": {"number": 1.496, "median_distance_angstrom": 2.145}}, "Zr": {"N": {"number": 2.5, "median_distance_angstrom": 2.137}, "O": {"number": 3.365, "median_distance_angstrom": 2.145}}}, "spectrum": {"note": "Near and below the gap it includes the defect states that so fast a quench leaves.", "photon_energy_ev": [2.3, 2.8, 3.3, 3.8, 4.3, 4.8, 5.3, 5.8, 6.3], "epsilon_2": [0.0, 0.0, 0.017, 0.49, 1.83, 3.281, 4.391, 5.129, 5.52]}, "notes_on_the_results": {"remarks": ["HSE06's highest filled and lowest empty levels at Γ, which may be a defect's, lie 3.33, 3.58, 3.45, 3.38 eV apart in the cells. It puts the six levels on each side of the gap 0.83 eV further apart, on average, than r²SCAN does.", "Tauc's line is fitted to the cells' mean r²SCAN spectrum of independent electrons, raised by that much, where α is 30,000 to 200,000 cm⁻¹. α first reaches 10,000 cm⁻¹ at 3.60 eV and 100,000 cm⁻¹ at 4.20 eV.", "The cells' own indices are 2.420, 2.399, 2.437, 2.417, and those cells' mean density is 7.254 g/cm³."]}, "run_times": ["melt and quench on the learned potential PET-MAD-S 1.6 (with VASP's single points, to correct its pressure), 6 runs (99 to 102 atoms): 7,377 to 8,803 s each on 4 vCPUs (AMD EPYC).", "r²SCAN+rVV10 relaxation in VASP, 6 runs (99 to 102 atoms): 685 to 5,084 s each on 16 vCPUs (AMD EPYC).", "r²SCAN response to a field in VASP, 4 runs (99 to 102 atoms): 2,117 to 4,347 s each on 16 vCPUs (AMD EPYC, Intel Xeon).", "r²SCAN+rVV10 force constants in VASP, 4 runs (99 to 102 atoms): 835 to 1,243 s each on 16 vCPUs (AMD EPYC, Intel Xeon).", "r²SCAN+rVV10 elastic constants in VASP, 6 runs (99 to 102 atoms): 977 to 2,740 s each on 16 vCPUs (AMD EPYC).", "HSE06 levels in VASP, 4 runs (99 to 102 atoms): 394 to 688 s each on 16 vCPUs (AMD EPYC).", "r²SCAN optical spectrum in VASP, 4 runs (99 to 102 atoms): 1,211 to 1,497 s each on 16 vCPUs (AMD EPYC)."]}